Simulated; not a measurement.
{"formula": "TiNiSn", "space_group": "F-43m", "property": "the elastic constants, and the bulk, shear and Young's moduli", "method": {"name": "small strains, starting from the crystal as relaxed in AM05", "program": "VASP 6.6.1", "run_in": "AM05", "as_run": ["VASP strained the relaxed crystal, in AM05."], "in_general": "The cell is strained slightly along each independent direction, its atoms are relaxed, and the elastic constants are read from the stresses, in the ground state's own method and magnetic order. The moduli are Hill's means for a dense polycrystal at 0 K. They say how a perfect crystal gives at first, and nothing of when it yields or breaks. Our DFT code, VASP or ABINIT gives the forces and stresses, and our own scripts fit the constants to them. Outside our DFT code they also relax the atoms, and they correct VASP's stress for its cutoff."}, "notes": ["VASP strained the relaxed crystal, in AM05."], "structure": {"cell": {"a": 5.863}, "sites": [["Ti", "4a", 0, 0, 0], ["Ni", "4c", 0.25, 0.25, 0.25], ["Sn", "4b", 0.5, 0.5, 0.5]], "relaxed_in": "AM05", "starting_structure": "a calculated one from the Materials Project"}, "values": {"bulk_modulus_in_GPa": 139, "shear_modulus_in_GPa": 75, "Young's_modulus_in_GPa": 191}, "notes_on_the_results": {"notes": ["Elastic constants in GPa (atoms relaxed under strains of about 1%): C₁₁ = 247, C₁₂ = 85.4, C₄₄ = 71.5.", "A polycrystal, by Hill's mean: bulk modulus 139 GPa, shear modulus 75.2 GPa, Young's modulus 191 GPa, Poisson's ratio 0.27."]}, "run_times": {"this_calculation": ["The learned potential PET-OMat, finite-difference Hessian to precondition DFT's relaxation, 2 runs (3 atoms): 11 s each on 4 vCPUs (AMD EPYC).", "VASP, AM05 relaxation in a fixed cell for the elastic constants, 2 runs (3 atoms, 18×18×18 k-mesh, 3 steps): 4.9 to 8.7 min each on 16 vCPUs.", "Together these used 3.6 vCPU-hours."]}}